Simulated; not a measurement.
{"formula": "Y2Be2GeO7", "space_group": "P-42_1m", "property": "lattice thermal conductivity", "of": {"temperature_K": 300}, "method": {"name": "the phonons' Boltzmann equation with three-phonon, four-phonon and isotope scattering, and wave-like tunnelling between branches, on forces from r²SCAN", "program": "The DFT code, phono3py 4.13 and FourPhonon 1.3, with our own scripts for the force constants", "known_error": "In our test of r²SCAN near 300 K on 44 crystals that are bonded in three dimensions, it lay typically 13% above single crystals' measured values and 50% above polycrystals', and one in ten was off by a factor of 2."}, "notes": ["The conductivity is a mean over directions, for the perfect lattice as it is at 0 K, whether or not that survives to this temperature.", "The force constants were fitted to the forces in 58 randomly displaced supercells, with Born charges found by perturbation theory with r²SCAN.", "The strongest bonds set the cubic forces' share, which says little of a loosely held atom.", "The carriers' medians are weighted by the heat that each mode carries, and that of the free path needn't be the product of the other two. These medians follow whichever modes still carry the heat, so more scattering can raise them.", "Branches are counted from the lowest at each wavevector.", "The phonons' mesh has 225 wavevectors, and a listed mode's share of the heat is that of all its equivalent wavevectors together. The modes nearest Γ also stand for the longer waves that the mesh misses, so their shares, and those of the lowest frequencies, depend on the mesh.", "Tunnelling between branches is in the conductivity, and is left out of the shares of the heat and of the medians.", "An element's sites are numbered in the order in which the structure lists them.", "Wavevectors q are in the reciprocal axes of the conventional cell.", "The remaining notes are on the crystal's structure and ground state.", "The gap in r²SCAN is typically 20 to 30% too narrow, by our tests."], "structure": {"cell": {"a": 7.393, "c": 4.785}, "sites": [["Y", "4e", 0.1585, 0.6585, 0.4949], ["Be", "4e", 0.3648, 0.8648, 0.0479], ["Ge", "2a", 0, 0, 0], ["O", "2c", 0, 0.5, 0.8138], ["O", "4e", 0.3577, 0.8577, 0.7182], ["O", "8f", 0.0814, 0.1711, 0.7842]], "relaxed_in": "r²SCAN", "starting_structure": "a measured one from the Crystallography Open Database"}, "values": {"conductivity_W_per_m_K": 5.3, "conductivity_by_axis_W_per_m_K": {"a": 5.0, "b": 5.0, "c": 6.0}, "isotopically_pure_conductivity_W_per_m_K": 5.3, "conductivity_in_100_nm_grains_W_per_m_K": 3.4, "frequency_below_which_heat_is_carried_in_100_nm_grains_cm-1": {"50%": 83, "90%": 291}, "percent_of_heat_by_the_lowest_three_branches_in_100_nm_grains": 70, "lattice_thermal_diffusivity_mm2_per_s": 2.0, "isochoric_heat_capacity_MJ_per_m3_K": 2.59, "heat_carriers": {"median_free_path_nm": 55, "median_speed_km_per_s": 4.0, "median_lifetime_ps": 12, "percent_of_heat_capacity_that_carries_half_the_heat": 0.38}, "frequency_below_which_heat_is_carried_cm-1": {"50%": 62, "90%": 198}, "percent_of_heat_by_frequency_cm-1": {"0 to 50": 15, "50 to 100": 63, "100 to 150": 9, "150 to 200": 4, "200 to 250": 2, "250 to 300": 2, "300 to 350": 1, "over 350": 5}, "percent_of_heat_by_branch": {"1": 20, "2": 38, "3": 23, "4": 2, "5": 0, "6": 1, "7 to 72": 15}, "modes_that_carry_the_most_heat": [{"branch": 2, "at": "q = (1/5, 0, 1/9)", "equivalent_wavevectors": 8, "frequency_cm-1": 52, "speed_km_per_s": 4.2, "lifetime_ps": 35, "percent_of_heat": 11.4}, {"branch": 3, "at": "q = (0, 0, 1/9)", "equivalent_wavevectors": 2, "frequency_cm-1": 59, "speed_km_per_s": 7.5, "lifetime_ps": 40, "percent_of_heat": 10.2}, {"branch": 2, "at": "q = (1/5, 0, 0)", "equivalent_wavevectors": 4, "frequency_cm-1": 41, "speed_km_per_s": 4.4, "lifetime_ps": 36, "percent_of_heat": 8.3}, {"branch": 1, "at": "q = (1/5, 0, 1/9)", "equivalent_wavevectors": 8, "frequency_cm-1": 51, "speed_km_per_s": 4.1, "lifetime_ps": 18, "percent_of_heat": 5.7}, {"branch": 3, "at": "q = (1/5, 0, 0)", "equivalent_wavevectors": 4, "frequency_cm-1": 68, "speed_km_per_s": 6.9, "lifetime_ps": 10.0, "percent_of_heat": 5.4}, {"branch": 2, "at": "q = (1/5, 1/5, 1/9)", "equivalent_wavevectors": 8, "frequency_cm-1": 64, "speed_km_per_s": 4.1, "lifetime_ps": 17, "percent_of_heat": 4.8}, {"branch": 1, "at": "q = (1/5, 0, 0)", "equivalent_wavevectors": 4, "frequency_cm-1": 35, "speed_km_per_s": 3.8, "lifetime_ps": 18, "percent_of_heat": 3.0}, {"branch": 3, "at": "q = (1/5, 1/5, 0)", "equivalent_wavevectors": 4, "frequency_cm-1": 99, "speed_km_per_s": 6.8, "lifetime_ps": 6.6, "percent_of_heat": 2.9}], "heat_capacity_weighted_anharmonic_linewidth_percent_of_frequency": 2.1, "cubic_forces_at_classical_thermal_displacements_percent_of_harmonic": 15, "four_phonon_percent_of_heat_carrying_phonons_scattering": 5, "tunnelling_percent_of_conductivity": 10}, "ground_state": {"method": "r²SCAN", "program": "dft", "energy_above_hull_meV_per_atom": 0, "magnetic_order": "none"}, "notes_on_the_results": {"notes": ["The conductivity would be 5% higher without four-phonon scattering, and unchanged in the relaxation-time approximation.", "Our own correction for the longest sound waves, which phono3py's mesh samples poorly, gives 20% of the conductivity.", "The grains' walls are taken to scatter every phonon. The conductivity in grains includes 0.53 W/(m K) of tunnelling, which was calculated again with the walls' scattering added to the modes' widths.", "Tunnelling isn't calculated again for the mean values without four-phonon scattering and with one isotope of each element, but is held at 0.53 W/(m K).", "By the fitted force constants, the lowest optical mode at Γ is 111 cm⁻¹, with 64% of its kinetic energy on Y, 23% on O (15% on O3) and 11% on Ge; and the lowest mode of the waves that double the cell, at X, is 79 cm⁻¹, with 52% of its kinetic energy on Y, 28% on O (17% on O3) and 17% on Ge. A mode can be low because its atoms are heavy, so these shares needn't show which atom is held most loosely.", "A separate calculation of its harmonic spectrum, by frozen waves, found no imaginary mode at its own wavevectors."]}, "run_times": {"this_property": ["Drawing of randomly displaced supercells: 2 s on 4 vCPUs (Intel Xeon).", "r²SCAN single point, 60 runs: from 7 s (72 atoms, 6 k-points) to 26 s (120 atoms, 2×2×2 k-mesh) on 16 vCPUs (AMD EPYC), summing to 14 min.", "r²SCAN single point, 2 runs (72 atoms, 4 k-points): 20 s each on 4 vCPUs (AMD EPYC).", "r²SCAN DFPT permittivity and Born charges with their ground state (24 atoms, 45 k-points, further k-points of its own for the field's response): 12 s on 16 vCPUs (AMD EPYC).", "phono3py and FourPhonon, phonon Boltzmann transport with three-phonon scattering and randomly sampled four-phonon processes, after a fit of force constants to given forces (24 atoms, 225 three-phonon q-points): 2.9 min on 16 vCPUs (Intel Xeon).", "Together these used 4.7 vCPU-hours."]}}